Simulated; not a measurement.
{"formula": "Li3US4", "space_group": "I4/mmm", "property": "altermagnetism and spin splitting", "method": {"name": "r²SCAN", "program": "dft", "known_error": "Its classing of a given order agreed with a second analysis for all 137 antiferromagnets in our tests, so it is as sure as the calculated order and structure."}, "notes": ["The values leave out spin–orbit coupling.", "The remaining notes are on the crystal's structure and ground state.", "A partly filled 5f shell has several states in r²SCAN, and a calculation can end in one that is up to 0.1 eV per atom above the lowest, with another gap and another ranking of the magnetic orders.", "The moments on uranium are the spins alone, without the orbital moment, which opposes the spin and is usually as large or larger. The real moments on uranium, and their order, may be quite different, or they may vanish.", "r²SCAN puts the filled 5f levels of uranium too high and the empty ones too low, so the real gap may be much wider than r²SCAN's.", "With spin–orbit coupling a gap in r²SCAN is usually too narrow, so it needn't be nearer the real one than the gap without.", "r²SCAN can choose the wrong magnetic order, or give one to a crystal that really has none."], "caution": "The crystal's structure or ground state is in some doubt; see the notes after the results.", "structure": {"cell": {"a": 5.353, "c": 10.463}, "sites": [["Li", "2a", 0, 0, 0], ["Li", "4d", 0, 0.5, 0.25], ["U", "2b", 0, 0, 0.5], ["S", "4c", 0, 0.5, 0], ["S", "4e", 0, 0, 0.2611]], "relaxed_in": "r²SCAN", "starting_structure": "a calculated one from the Alexandria database"}, "values": {"is_altermagnet": false, "largest_spin_moment_within_a_sphere_μB": 1.17}, "ground_state": {"method": "r²SCAN", "program": "dft", "energy_above_hull_meV_per_atom": 12, "magnetic_order": "antiferromagnetic"}, "notes_on_the_results": {"notes": ["In the calculated order, spins are opposed in all of the U–U pairs at 5.35 Å and in half at 6.46 Å. The real crystal's pattern can be another.", "It isn't an altermagnet, since a translation takes one spin's atoms to the other's, which makes the two spins' bands the same at every k-point. None of the orders that were searched is one.", "The remaining notes are on the crystal's structure and ground state.", "The crystal lies 12 meV per atom above another structure of this formula, one built by analogy with a form of K₃US₄, in space group P2/c."]}}